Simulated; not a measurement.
{"formula": "Rb2La2CeO6", "space_group": "C2/m", "property": "effective masses", "method": {"name": "r²SCAN without spin–orbit coupling or phonons, as the bare bands' conductivity masses, averaged over each edge's carriers at 300 K", "program": "The DFT code and BoltzTraP2 26.3.1"}, "notes": ["A carrier's mass is the harmonic mean over directions.", "The distance to the next band is the least at one k-point, among the states within 0.1 eV of the edge.", "A density-of-states mass gives the effective density of states at 300 K, and can lie under the conductivity mass where a band isn't parabolic.", "Values are capped at 50 mₑ. A heavier mass is only rough, and the interpolation's noise can make it far too light.", "Coordinates of k are in the reciprocal axes of the conventional cell.", "The remaining notes are on the crystal's structure and ground state.", "The gap in r²SCAN is typically 20 to 30% too narrow, by our tests."], "caution": "Some of these results are doubtful; see the notes after them.", "structure": {"cell": {"a": 6.385, "b": 10.98, "c": 6.902, "beta": 107.22}, "sites": [["Rb", "4g", 0, 0.1661, 0], ["La", "4h", 0, 0.3347, 0.5], ["Ce", "2c", 0, 0, 0.5], ["O", "4i", 0.2491, 0, 0.3313], ["O", "8j", 0.2075, 0.1625, 0.6663]], "relaxed_in": "r²SCAN", "starting_structure": "a calculated one from the Alexandria database"}, "values": {"electron_mass_mₑ": "over 50", "electron_masses_by_direction_mₑ": {"at 3° from a": "over 50", "along b": "over 50", "at 3° from the normal to the ab plane": "over 50"}, "electron_density_of_states_mass_mₑ": 42, "effective_density_of_conduction_states_at_300_K_per_cm3": 6.8e+21, "conduction_bottom_at": "zone-boundary point k = (0.5, 0.5, −0.5)", "distance_to_the_next_conduction_band_eV": 0.2, "hole_mass_mₑ": 4.0, "hole_masses_by_direction_mₑ": {"at 14° from a": 2.0, "along b": 5.2, "at 14° from the normal to the ab plane": 14}, "hole_density_of_states_mass_mₑ": 7.2, "effective_density_of_valence_states_at_300_K_per_cm3": 4.8e+20, "valence_top_at": "Γ", "distance_to_the_next_valence_band_eV": 0.0}, "ground_state": {"method": "r²SCAN", "program": "dft", "energy_above_hull_meV_per_atom": 40, "magnetic_order": "none"}, "notes_on_the_results": {"notes": ["The conduction band comes within 0.02 eV of its bottom at the zone-boundary point k = (0, 1, 0) too.", "Electrons, whose edge lies at the zone-boundary point k = (0.5, 0.5, −0.5): 880 mₑ at 3° from a, 2200 along b and 5800 at 3° from the normal to the ab plane, with a harmonic mean of 1700. Their band comes within 0.02 eV of that edge at the zone-boundary point k = (0, 1, 0), where the gap counts as direct. Their density-of-states mass, with all bands and valleys, is 42.0 mₑ. At the edge's own wavevector, the next band lies 0.21 eV higher. Among the states within 0.1 eV of the edge, that vertical distance falls to about 0.20 eV.", "The valence band comes within 0.02 eV of its top at the zone-boundary point k = (0, 1, 0) too.", "HSE06 puts the conduction bottom at zone-boundary point k = (0, 1, 0), so the electrons' masses may differ from these.", "The conduction band may be cerium's 4f, which r²SCAN misplaces."], "on_the_method": {"known_error": "We have no test on bands as narrow as its electrons' and holes', whose masses depend strongly on the functional, and whose real carriers often hop as small polarons."}}, "run_times": {"this_property": ["r²SCAN single point with band energies (11 atoms, 45 k-points, bands at 77 k-points): 26 s on 4 vCPUs (Intel Xeon).", "r²SCAN single point with band energies, 4 runs (11 atoms, 45 k-points): from 13 s (bands at 303 k-points) to 23 s (bands at 320 k-points) on 16 vCPUs, summing to 77 s.", "BoltzTraP2, band interpolation and Boltzmann transport (11 atoms, 12 bands, 612 irreducible k-points): 11 s on 4 vCPUs (AMD EPYC).", "Together these used 23 vCPU-minutes."]}}